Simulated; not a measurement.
{"formula": "CdVO3Cl", "space_group": "Pnma", "property": "refractive index and optical absorption", "method": {"name": "r²SCAN by independent particles, moved to HSE06's gap, without excitons, local fields, phonons or spin–orbit coupling", "program": "dft", "known_error": "In our tests on 54 crystals with direct gaps over 1.2 eV, it missed the refractive index measured below the gap by 3% on average, while Abbe numbers were about a quarter too high, and absorption near the edge was often only half the measured."}, "notes": ["The onsets share the error of HSE06's gap. In our tests on 35 oxides of early transition metals to which it gave over 4 eV, HSE06's gap was always wider than the measured one, mostly an edge of absorption, by 1.0 eV on average.", "Coordinates of k are in the reciprocal axes of the conventional cell.", "The remaining notes are on the crystal's structure and ground state.", "In our tests on thirteen oxides of pentavalent V, the gap in r²SCAN was from 13% narrower than the measured one to 30% wider, and more often wider."], "structure": {"cell": {"a": 15.822, "b": 3.643, "c": 6.864}, "sites": [["Cd", "4c", 0.1676, 0.25, 0.0769], ["V", "4c", 0.4962, 0.25, 0.8181], ["O", "4c", 0.0088, 0.25, 0.3953], ["O", "4c", 0.0786, 0.25, 0.822], ["O", "4c", 0.4074, 0.25, 0.6819], ["Cl", "4c", 0.2307, 0.25, 0.4401]], "relaxed_in": "r²SCAN", "starting_structure": "a calculated one from the Materials Project"}, "values": {"refractive_index_at_long_wavelengths": 2.0, "electronic_permittivity": 4.02, "refractive_index_at_589_nm": 2.07, "refractive_index_at_589_nm_by_polarisation": {"along a": 2.13, "along b": 2.03, "along c": 2.03}, "birefringence_at_long_wavelengths": 0.095, "birefringence_at_589_nm": 0.099, "abbe_number": 22, "onset_of_direct_absorption_at_1_per_μm_eV": 4.25, "onset_above_band_gap_eV": 0.21, "onset_of_direct_absorption_at_10_per_μm_eV": 4.37, "direct_absorption_at_589_nm_per_μm": 0, "efficiency_of_an_ideal_solar_cell_0.5_μm_thick_by_direct_absorption_percent": 0.0}, "ground_state": {"method": "r²SCAN", "program": "dft", "energy_above_hull_meV_per_atom": 4, "magnetic_order": "none"}, "notes_on_the_results": {"notes": ["Every transition is moved up by 1.20 eV, which makes the least direct gap 4.20 eV, as in HSE06. The band gap in HSE06 is 4.04 eV, and without phonons nothing is absorbed between the two.", "The transition across r²SCAN's least direct gap, at a point near k = (0.06, 0.34, 0.31), is forbidden or nearly so: its Kane energy 2|p|²/m is under 0.01 eV. The first transition at that point whose mean Kane energy is 1 eV or more lies 2.19 eV higher.", "The polarisations' onsets lie close together: their spread, from where one reaches 1 per μm to where all do, is 0.02 eV.", "Up to 11 eV, the mean ε₂, smoothed, has peaks of 2.8 at 4.7 eV, 5.2 at 6.4 eV and 4.8 at 7.2 eV."]}, "run_times": {"this_property": ["HSE06 single point with band energies (24 atoms, 30 k-points, bands at 12 k-points): 67 s on 16 vCPUs (AMD EPYC).", "r²SCAN single point with independent-particle optics, 2 runs (24 atoms, 40 k-points): 38 s (1 k-point for the optics, 61 empty bands) and 12 min (101 empty bands) on 4 vCPUs (AMD EPYC).", "Together these used 70 vCPU-minutes."]}}